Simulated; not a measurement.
{"formula": "Sc2MgAu2Zn2Al", "space_group": "P-4m2", "property": "Bader charges", "method": {"name": "r²SCAN, with Bader's analysis of the density", "program": "our DFT code", "known_error": "In our tests on over 100 crystals, our DFT code's and VASP's mean charges of an element differed by 0.01 e in the median, and by about 0.3 e at most, in perchlorates, where our DFT code's match a calculation with all the electrons."}, "notes": ["A Bader charge is not an oxidation state: in a salt it's usually smaller, and in an alloy it also counts how the atoms share the space.", "Our own script averages the atoms' charges, and gives any maximum of the density on a bond between two like atoms of a non-metal or metalloid to those atoms.", "Electrons between the atoms, as in an electride, count as an atom's unless the density has a maximum there.", "The values leave out spin–orbit coupling."], "structure": {"cell": {"a": 4.594, "c": 6.553}, "sites": [["Sc", "1a", 0, 0, 0], ["Sc", "1c", 0.5, 0.5, 0.5], ["Mg", "1b", 0.5, 0.5, 0], ["Au", "2g", 0, 0.5, 0.2591], ["Zn", "2g", 0, 0.5, 0.746], ["Al", "1d", 0, 0, 0.5]], "relaxed_in": "r²SCAN", "starting_structure": "a calculated one from the Open Quantum Materials Database"}, "values": {"mean_charges_e": {"Sc": 1.54, "Mg": 1.57, "Au": -2.15, "Zn": -0.74, "Al": 1.13}, "mean_basin_volumes_Å3": {"Sc": 11.0, "Mg": 5.9, "Au": 29.6, "Zn": 19.9, "Al": 11.3}}, "ground_state": {"method": "r²SCAN", "program": "our DFT code", "energy_above_hull_meV_per_atom": 41, "magnetic_order": "none"}, "run_times": {"this_property": ["Our DFT code, r²SCAN single point with Bader charges (8 atoms, 640 k-points): 35 s on 4 vCPUs (AMD EPYC)."]}}